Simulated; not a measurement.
{"formula": "Mg4In2N", "space_group": "I4_1/amd", "property": "plasma frequency and Fermi velocity", "method": {"name": "r²SCAN", "program": "The DFT code and BoltzTraP2 26.3.1", "known_error": "In our tests on 28 metals, its plasma frequencies missed the measured ones by 13% in the median and were mostly too high, most of all in the magnets Fe and FeSn, at 1.7 and 2.6 times the measured."}, "notes": ["BoltzTraP2 interpolated the bands from 218 irreducible k-points. The sums over the Fermi surface are at 300 K, without spin–orbit coupling. The plasma frequency is Drude's, unscreened. All electrons are taken to have one mean free path λ, which isn't calculated. Correlations that make electrons heavier are left out."], "values": {"plasma_frequency_eV": 3.76, "rms_fermi_velocity_1e5_m_per_s": 8.52, "resistivity_times_mean_free_path_1e-16_ohm_m2": 31.8, "lowest_plasma_frequency_eV": 1.67, "highest_plasma_frequency_eV": 4.45, "resistivity_times_mean_free_path_along_best_axis_1e-16_ohm_m2": 23.0, "resistivity_times_mean_free_path_along_worst_axis_1e-16_ohm_m2": 139}, "structure": {"origin_choice": 2, "cell": {"a": 4.393, "c": 26.34}, "sites": [["Mg", "8e", 0, 0.25, 0.1231], ["Mg", "8e", 0, 0.25, 0.7945], ["In", "8e", 0, 0.25, 0.2875], ["N", "4a", 0, 0.75, 0.125]], "relaxed_in": "r²SCAN", "starting_structure": "a calculated one, made by putting other elements into a structure from the Materials Project or the Crystallography Open Database and relaxing it with the learned potential PET-OMat"}, "ground_state": {"method": "r²SCAN", "program": "dft", "energy_above_hull_meV_per_atom": 14, "magnetic_order": "none"}, "notes_on_the_results": {"notes": ["The plasma frequency is 4.45 eV in the ab plane and 1.67 along c, with a root mean square of 3.76. On their own k-mesh, these sums have 0.14 states per eV and atom at the Fermi level.", "The resistivity times λ is 23.0 × 10⁻¹⁶ Ω m² in the ab plane and 139 along c, with a harmonic mean of 31.8."]}, "run_times": {"this_property": ["r²SCAN single point with band energies, 3 runs (14 atoms, 243 k-points): from 5 s (bands at 40 k-points) to 29 s (bands at 320 k-points) on 16 vCPUs, summing to 40 s.", "r²SCAN single point with band energies, 2 runs (14 atoms, 243 k-points): 3 s (bands at 108 k-points) and 3 s (bands at 320 k-points) on one H100 GPU.", "BoltzTraP2, band interpolation and Boltzmann transport, 3 runs (14 atoms): from 8 s (6 bands, 108 irreducible k-points) to 10 s (6 bands, 218 irreducible k-points) on 4 vCPUs (Intel Xeon), summing to 27 s.", "Together these used 12 vCPU-minutes and 6 s of an H100."]}}